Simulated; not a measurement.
{"series": "Wet etching by peracetic acid, as an oxidant, with 3 further water molecules: Ge(GeH₃)–GeH₃, with H or OH on the centre", "what_changes": "the number of OH groups on the centre", "about": "These values are gathered from the members' own records, and the series may have further members that aren't given here. A pair of members is compared in the methods that have both. The methods disagree on it if two put it in opposite orders, each by more than any stated margin, and it's otherwise too close to tell if one is within that margin. Signs are counted likewise. A percentage is null where the mean size is within the margin. Agreement between methods doesn't show that they're right.", "quantities": [{"quantity": "the free-energy barrier at 25 °C, in kJ/mol, as the largest rise from the separate reactants, their complex or an intermediate", "methods_and_checks": ["Each cluster is a free molecule, whose name gives the bond that breaks after a dash, or as atoms 1 and 2 of its SMILES, and one step's rate isn't a film's etch rate. The functionals' values are def2-TZVPD single points by PySCF 2.15.1, in SMD water unless another continuum is named, on B3LYP-D4's structures, which a learned potential proposed, and with B3LYP-D4's vibrations. Any CCSD(T) is Psi4 1.11's DLPNO, with MP2's correction to the basis limit and ωB97M-V's solvation. The separate reactants are the cluster alone, and the etchant with its waters, each at 1 mol/L but for water, which is pure. Every method's barrier is along the path whose top is the lowest found by ωB97M-V, though it may start from a minimum beside that path, and every method's highest free energy is on that same path, which needn't be the lowest by the other methods. These calculations missed their check against measurements. ωB97M-V's barriers are 13 kJ/mol (17%) off on average for molecules in water, and order 49 of 53 clearly different pairs rightly, but its differences are about as far off as the measured ones are large. Against films' etch rates it's 27 kJ/mol (30%) off for Si, Ge and their compounds, and 44 (54%) too low for metals' oxides. It orders only 24 of 35 clear pairs of films rightly, and wrongly makes nitride faster than silica in dilute HF, and Ge slower than Si in H₂O₂.", "In our oxidations by peroxides, ωB97M-V is on average 14 kJ/mol (about 12% of the barrier) above CCSD(T) at 100 highest saddles whose O–O is over 1.7 Å, by up to 49, but on average level with it at 292 shorter ones. So a barrier with a long O–O is probably too high, and its choice between two mechanisms with unlike O–O lengths is unreliable.", "The products' complex is the lowest oxidised form that was found, which may lie further steps beyond the last saddle."], "members": [{"member": "GeH₂(GeH₃)–GeH₃", "note": "Oxidation in one step.", "ωB97M-V": 146.5, "PBE0-D3(BJ)": 124.6, "r²SCAN-D4": 87.1, "LC-ωPBE-D3(BJ)": 172.4, "ωB97M-V in C-PCM": 161.0}, {"member": "GeH(GeH₃)(OH)–GeH₃", "note": "Oxidation in several steps.", "ωB97M-V": 106.2, "PBE0-D3(BJ)": 93.6, "r²SCAN-D4": 66.7, "LC-ωPBE-D3(BJ)": 131.4, "ωB97M-V in C-PCM": 115.0}, {"member": "Ge(GeH₃)(OH)₂–GeH₃", "note": "Oxidation in several steps. Its record lists a doubt.", "ωB97M-V": 102.5, "PBE0-D3(BJ)": 83.9, "r²SCAN-D4": 64.7, "LC-ωPBE-D3(BJ)": 126.4, "ωB97M-V in C-PCM": 110.1}], "agreement": {"margin": 4.0, "all methods": {"on_each_member's_sign": {"agree": 3, "disagree": 0}, "on_each_pair's_order": {"agree": 2, "disagree": 0, "too_close_to_tell": 1}}, "PBE0-D3(BJ) against ωB97M-V": {"on_each_member's_sign": {"agree": 3, "disagree": 0}, "on_each_pair's_order": {"agree": 2, "disagree": 0, "too_close_to_tell": 1}, "mean_difference": -17.7, "mean_absolute_difference_as_percent_of_the_mean_size": 14.9, "mean_absolute_difference_in_changes_between_members_as_percent_of_their_mean_size": 21.1}, "r²SCAN-D4 against ωB97M-V": {"on_each_member's_sign": {"agree": 3, "disagree": 0}, "on_each_pair's_order": {"agree": 2, "disagree": 0, "too_close_to_tell": 1}, "mean_difference": -45.6, "mean_absolute_difference_as_percent_of_the_mean_size": 38.5, "mean_absolute_difference_in_changes_between_members_as_percent_of_their_mean_size": 49.1}, "LC-ωPBE-D3(BJ) against ωB97M-V": {"on_each_member's_sign": {"agree": 3, "disagree": 0}, "on_each_pair's_order": {"agree": 2, "disagree": 0, "too_close_to_tell": 1}, "mean_difference": 25.0, "mean_absolute_difference_as_percent_of_the_mean_size": 21.1, "mean_absolute_difference_in_changes_between_members_as_percent_of_their_mean_size": 4.5}, "ωB97M-V in C-PCM against ωB97M-V": {"on_each_member's_sign": {"agree": 3, "disagree": 0}, "on_each_pair's_order": {"agree": 2, "disagree": 0, "too_close_to_tell": 1}, "mean_difference": 10.3, "mean_absolute_difference_as_percent_of_the_mean_size": 8.7, "mean_absolute_difference_in_changes_between_members_as_percent_of_their_mean_size": 15.7}}}, {"quantity": "the path's highest free energy above the separate reactants at 25 °C, in kJ/mol", "methods_and_checks": ["Each cluster is a free molecule, whose name gives the bond that breaks after a dash, or as atoms 1 and 2 of its SMILES, and one step's rate isn't a film's etch rate. The functionals' values are def2-TZVPD single points by PySCF 2.15.1, in SMD water unless another continuum is named, on B3LYP-D4's structures, which a learned potential proposed, and with B3LYP-D4's vibrations. Any CCSD(T) is Psi4 1.11's DLPNO, with MP2's correction to the basis limit and ωB97M-V's solvation. The separate reactants are the cluster alone, and the etchant with its waters, each at 1 mol/L but for water, which is pure. Every method's barrier is along the path whose top is the lowest found by ωB97M-V, though it may start from a minimum beside that path, and every method's highest free energy is on that same path, which needn't be the lowest by the other methods. These calculations missed their check against measurements. ωB97M-V's barriers are 13 kJ/mol (17%) off on average for molecules in water, and order 49 of 53 clearly different pairs rightly, but its differences are about as far off as the measured ones are large. Against films' etch rates it's 27 kJ/mol (30%) off for Si, Ge and their compounds, and 44 (54%) too low for metals' oxides. It orders only 24 of 35 clear pairs of films rightly, and wrongly makes nitride faster than silica in dilute HF, and Ge slower than Si in H₂O₂.", "In our oxidations by peroxides, ωB97M-V is on average 14 kJ/mol (about 12% of the barrier) above CCSD(T) at 100 highest saddles whose O–O is over 1.7 Å, by up to 49, but on average level with it at 292 shorter ones. So a barrier with a long O–O is probably too high, and its choice between two mechanisms with unlike O–O lengths is unreliable.", "The products' complex is the lowest oxidised form that was found, which may lie further steps beyond the last saddle."], "members": [{"member": "GeH₂(GeH₃)–GeH₃", "ωB97M-V": 146.5, "PBE0-D3(BJ)": 124.6, "r²SCAN-D4": 87.1, "LC-ωPBE-D3(BJ)": 172.4, "ωB97M-V in C-PCM": 161.0}, {"member": "GeH(GeH₃)(OH)–GeH₃", "ωB97M-V": 106.2, "PBE0-D3(BJ)": 93.6, "r²SCAN-D4": 66.7, "LC-ωPBE-D3(BJ)": 131.4, "ωB97M-V in C-PCM": 115.0}, {"member": "Ge(GeH₃)(OH)₂–GeH₃", "ωB97M-V": 102.5, "PBE0-D3(BJ)": 83.9, "r²SCAN-D4": 64.7, "LC-ωPBE-D3(BJ)": 126.4, "ωB97M-V in C-PCM": 110.1}], "agreement": {"margin": 4.0, "all methods": {"on_each_member's_sign": {"agree": 3, "disagree": 0}, "on_each_pair's_order": {"agree": 2, "disagree": 0, "too_close_to_tell": 1}}, "PBE0-D3(BJ) against ωB97M-V": {"on_each_member's_sign": {"agree": 3, "disagree": 0}, "on_each_pair's_order": {"agree": 2, "disagree": 0, "too_close_to_tell": 1}, "mean_difference": -17.7, "mean_absolute_difference_as_percent_of_the_mean_size": 14.9, "mean_absolute_difference_in_changes_between_members_as_percent_of_their_mean_size": 21.1}, "r²SCAN-D4 against ωB97M-V": {"on_each_member's_sign": {"agree": 3, "disagree": 0}, "on_each_pair's_order": {"agree": 2, "disagree": 0, "too_close_to_tell": 1}, "mean_difference": -45.6, "mean_absolute_difference_as_percent_of_the_mean_size": 38.5, "mean_absolute_difference_in_changes_between_members_as_percent_of_their_mean_size": 49.1}, "LC-ωPBE-D3(BJ) against ωB97M-V": {"on_each_member's_sign": {"agree": 3, "disagree": 0}, "on_each_pair's_order": {"agree": 2, "disagree": 0, "too_close_to_tell": 1}, "mean_difference": 25.0, "mean_absolute_difference_as_percent_of_the_mean_size": 21.1, "mean_absolute_difference_in_changes_between_members_as_percent_of_their_mean_size": 4.5}, "ωB97M-V in C-PCM against ωB97M-V": {"on_each_member's_sign": {"agree": 3, "disagree": 0}, "on_each_pair's_order": {"agree": 2, "disagree": 0, "too_close_to_tell": 1}, "mean_difference": 10.3, "mean_absolute_difference_as_percent_of_the_mean_size": 8.7, "mean_absolute_difference_in_changes_between_members_as_percent_of_their_mean_size": 15.7}}}, {"quantity": "the free energy of the whole reaction with the neutral reagent, between separate molecules with no explicit water at 25 °C, in kJ/mol", "methods_and_checks": ["Each cluster is a free molecule, whose name gives the bond that breaks after a dash, or as atoms 1 and 2 of its SMILES, and one step's rate isn't a film's etch rate. The functionals' values are def2-TZVPD single points by PySCF 2.15.1, in SMD water unless another continuum is named, on B3LYP-D4's structures, which a learned potential proposed, and with B3LYP-D4's vibrations. Any CCSD(T) is Psi4 1.11's DLPNO, with MP2's correction to the basis limit and ωB97M-V's solvation. The separate reactants are the cluster alone, and the etchant with its waters, each at 1 mol/L but for water, which is pure.", "Against eight measured equilibria, ωB97M-V's net reactions are 28 kJ/mol (109%) too favourable for the four in which HF replaces a borate's OH, and 6 (47%) off on average for the rest."], "members": [{"member": "GeH₂(GeH₃)–GeH₃", "ωB97M-V": -344.9, "PBE0-D3(BJ)": -326.2, "r²SCAN-D4": -328.3, "LC-ωPBE-D3(BJ)": -344.0, "CCSD(T)": -348.1, "ωB97M-V in C-PCM": -336.4}, {"member": "GeH(GeH₃)(OH)–GeH₃", "ωB97M-V": -371.0, "PBE0-D3(BJ)": -351.6, "r²SCAN-D4": -354.6, "LC-ωPBE-D3(BJ)": -370.7, "CCSD(T)": -374.3, "ωB97M-V in C-PCM": -363.6}, {"member": "Ge(GeH₃)(OH)₂–GeH₃", "ωB97M-V": -381.5, "PBE0-D3(BJ)": -363.2, "r²SCAN-D4": -367.1, "LC-ωPBE-D3(BJ)": -381.4, "CCSD(T)": -386.4, "ωB97M-V in C-PCM": -375.4}], "agreement": {"margin": 4.0, "all methods": {"on_each_member's_sign": {"agree": 3, "disagree": 0}, "on_each_pair's_order": {"agree": 3, "disagree": 0}}, "PBE0-D3(BJ) against ωB97M-V": {"on_each_member's_sign": {"agree": 3, "disagree": 0}, "on_each_pair's_order": {"agree": 3, "disagree": 0}, "mean_difference": 18.8, "mean_absolute_difference_as_percent_of_the_mean_size": 5.1, "mean_absolute_difference_in_changes_between_members_as_percent_of_their_mean_size": 3.0}, "r²SCAN-D4 against ωB97M-V": {"on_each_member's_sign": {"agree": 3, "disagree": 0}, "on_each_pair's_order": {"agree": 3, "disagree": 0}, "mean_difference": 15.8, "mean_absolute_difference_as_percent_of_the_mean_size": 4.3, "mean_absolute_difference_in_changes_between_members_as_percent_of_their_mean_size": 6.0}, "LC-ωPBE-D3(BJ) against ωB97M-V": {"on_each_member's_sign": {"agree": 3, "disagree": 0}, "on_each_pair's_order": {"agree": 3, "disagree": 0}, "mean_difference": 0.433, "mean_absolute_difference_as_percent_of_the_mean_size": 0.1, "mean_absolute_difference_in_changes_between_members_as_percent_of_their_mean_size": 2.2}, "CCSD(T) against ωB97M-V": {"on_each_member's_sign": {"agree": 3, "disagree": 0}, "on_each_pair's_order": {"agree": 3, "disagree": 0}, "mean_difference": -3.8, "mean_absolute_difference_as_percent_of_the_mean_size": 1.0, "mean_absolute_difference_in_changes_between_members_as_percent_of_their_mean_size": 4.6}, "ωB97M-V in C-PCM against ωB97M-V": {"on_each_member's_sign": {"agree": 3, "disagree": 0}, "on_each_pair's_order": {"agree": 3, "disagree": 0}, "mean_difference": 7.33, "mean_absolute_difference_as_percent_of_the_mean_size": 2.0, "mean_absolute_difference_in_changes_between_members_as_percent_of_their_mean_size": 6.6}}}]}